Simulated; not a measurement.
{"material": "amorphous SiO₂/largely crystalline HfO₂ with an oxide layer of 50% La and 50% Ra", "family": "dipole layers between amorphous silica and largely crystalline hafnia", "design": {"dopant": "La", "codopant": "Ra", "share": 50}, "added_cations_1e14_per_cm2": {"La": 3.63, "Ra": 3.63}, "method": "Learned potentials made this structure. NEP89 quenched the two films, and PET-MAD relaxed them, and then, with every mass set to 25 u, melted the middle of the stack at 5000 K, held it at 3200 K for 4.5 ps, cooled it to 1400 K in 9 ps and then to 100 K, and relaxed it. r²SCAN at 500 eV (PAW, Γ point, dipole correction) then relaxed it for up to 12 steps, towards 0.12 eV/Å. Atoms tagged 0 stayed where the potentials put them, and those tagged 2 moved as one body. The undoped stacks' and crystalline oxides' values were calculated beforehand in the DFT code, with the same PAW files. A threshold shift is the vacuum step of a blank, which is the same stack with a layer of HfO₂, less this stack's.", "check_against_measurements": "This method missed its check: for six elements, differences between mean shifts were 0.32 V off, where 0.25 was allowed and predicting no change gives 0.44. That supports a large change's direction, and not its size. The other quantities are unchecked. No measured shift was compared for Ra.", "limits": "There is no silicon channel, gate metal or fixed charge, and the layer was put at the interface by hand. The potentials have no explicit long-range electrostatics. PET-MAD's energies favour large dipoles more than r²SCAN's do, so it probably exaggerates differences between layers. The slab's free faces can set its gap. The melt's height is fixed by an assumed volume for each oxide, which the added thickness mostly repeats.", "note": "This is one small glass. Its step scatters from glass to glass by 0.6 to 1.2 V, depending on the layer, so only the mean of many is a prediction. A state's shares are as the DFT code divides it among the atoms, and another division would give other shares.", "zero_of_the_shifts": "The blank only adds HfO₂ to HfO₂, which should shift nothing, yet its vacuum step lies 0.26 ± 0.05 V from that of the stack with no layer, for an unknown cause. So the zero of these shifts is unsure by about that much, and those from the blank were mostly more negative than the measured ones.", "threshold_shift_of_all_cells_V": {"mean": -1.103, "standard_error": 0.084, "cells": 127, "mean_from_the_stack_with_no_layer": -0.842}, "r2SCAN": {"vacuum_step_hafnia_less_silica_eV": -0.295, "slab_gap_eV": 3.772, "highest_filled_state_shares": {"O": 0.94, "Si": 0.0, "Hf": 0.04, "Ra": 0.02, "La": 0.01}, "lowest_empty_state_shares": {"O": 0.59, "Si": 0.3, "Hf": 0.01, "Ra": 0.02, "La": 0.08}, "threshold_shift_V": -1.127, "largest_force_left_eV_per_angstrom": 0.706, "dopants": {"La": {"effective_coordination_number": 4.78, "oxygen_bond_angstrom": 2.392, "share_of_its_oxygens_on_Si": 0.78, "share_of_its_oxygens_on_Hf": 0.28}, "Ra": {"effective_coordination_number": 6.1, "oxygen_bond_angstrom": 2.806, "share_of_its_oxygens_on_Si": 0.3, "share_of_its_oxygens_on_Hf": 0.78}}, "Si_O_Si_bridges": 39, "oxygens_on_one_Si": 17, "O_O_bonds": 0}, "structure_from_the_learned_potentials": {"cell_angstrom": [10.5, 10.5, 30.0], "elements": "O O Si O O O O O O Si Si O Si Si Si O O O Si O O O Si O O O Si Si O O Si O O O Si O Si O O Si O O O O O Si O Si O Si Si O O Si Si Si O O O O O Si O O O O Si Si O O O O Hf Hf O Hf O O Hf O Hf O O Hf Hf O Hf O Hf O O O O O O Hf O O O O O Hf O Hf O O Hf Hf O O Hf O O O O O O O O O Hf O O O O Hf O O Hf Hf Hf O O Hf O Hf Hf O O O O O Hf O O Ra Ra O O O O La O Ra La O O Ra La La O O", "tags": "100001000111110101000100000111101001000111011101100111001001000100101010111212121111222121222211111122111121212122212122121122121111222222221122111111111111111111", "positions_angstrom": [[5.24, 4.4, 10.2], [2.27, 1.735, 8.441], [4.449, 5.534, 6.243], [8.019, 7.15, 5.251], [8.524, 3.012, 6.475], [0.597, 6.472, 10.937], [5.318, 6.712, 5.502], [0.569, 9.319, 8.691], [6.514, 10.289, 7.741], [3.108, 0.826, 9.523], [10.44, 7.387, 12.16], [5.76, 8.722, 9.76], [1.234, 2.564, 11.169], [9.189, 4.603, 15.474], [6.81, 8.898, 8.558], [5.418, 2.267, 16.656], [5.598, 1.404, 5.878], [8.32, 9.049, 9.182], [6.651, 0.181, 6.143], [6.735, 7.722, 7.448], [9.37, 0.597, 7.894], [4.527, 10.15, 16.236], [8.494, 4.187, 7.588], [1.124, 5.967, 8.366], [9.398, 8.479, 6.942], [2.342, 7.92, 7.22], [1.857, 1.486, 6.853], [9.141, 3.089, 10.124], [4.658, 0.712, 10.232], [8.245, 3.447, 16.198], [6.83, 1.676, 11.085], [7.057, 4.287, 8.288], [0.51, 8.894, 12.276], [2.818, 5.676, 6.149], [5.484, 4.293, 8.633], [1.386, 3.998, 10.365], [4.62, 2.615, 6.376], [8.17, 0.663, 5.706], [8.886, 5.684, 7.172], [4.792, 7.641, 12.913], [9.97, 3.931, 14.241], [8.72, 4.186, 11.18], [1.88, 10.378, 6.621], [4.61, 9.137, 12.077], [10.268, 2.044, 10.695], [1.487, 5.59, 9.929], [4.791, 5.529, 7.838], [5.688, 0.76, 16.031], [6.971, 0.196, 16.91], [1.972, 9.331, 7.854], [1.638, 6.504, 6.9], [7.815, 2.055, 9.923], [8.238, 5.774, 14.932], [4.201, 5.248, 11.148], [9.27, 1.555, 6.571], [6.573, 7.714, 5.829], [0.476, 6.712, 13.595], [0.367, 1.914, 6.294], [4.869, 4.063, 5.643], [6.74, 0.105, 11.388], [4.868, 2.918, 7.977], [9.285, 6.987, 6.289], [3.149, 9.836, 8.846], [5.128, 6.451, 11.762], [9.59, 3.572, 8.616], [6.321, 9.27, 5.356], [5.386, 9.823, 10.857], [9.541, 9.507, 8.198], [2.386, 1.392, 10.862], [3.066, 2.214, 6.056], [3.055, 5.928, 10.225], [0.346, 6.641, 5.898], [5.212, 2.87, 20.903], [8.191, 4.958, 20.66], [1.438, 0.005, 18.692], [3.135, 0.779, 23.212], [8.196, 4.712, 18.648], [8.385, 9.871, 22.733], [3.787, 3.744, 16.537], [6.634, 7.466, 24.747], [10.442, 10.084, 17.119], [10.146, 5.657, 21.062], [1.761, 10.101, 16.154], [6.686, 3.641, 17.643], [10.135, 6.026, 23.223], [3.131, 4.652, 24.697], [8.388, 3.362, 24.32], [5.293, 3.572, 19.076], [4.886, 8.614, 24.317], [6.135, 9.191, 19.352], [1.386, 7.143, 22.931], [4.884, 1.897, 22.927], [4.885, 7.145, 22.929], [3.133, 9.903, 24.68], [7.004, 3.45, 21.097], [9.718, 3.118, 17.983], [9.098, 9.912, 18.755], [3.143, 0.75, 21.142], [2.621, 2.788, 17.747], [3.345, 8.703, 19.618], [10.133, 7.465, 24.746], [3.135, 6.026, 23.223], [3.071, 3.29, 20.581], [1.554, 4.663, 20.639], [3.422, 3.025, 14.757], [0.506, 3.013, 19.562], [6.634, 6.029, 23.22], [2.359, 1.737, 19.376], [10.139, 2.212, 24.74], [0.111, 7.971, 17.304], [8.385, 8.616, 24.318], [2.469, 5.204, 15.98], [8.39, 4.621, 22.74], [1.389, 1.896, 22.921], [1.38, 9.868, 22.733], [10.192, 1.607, 16.871], [6.637, 9.908, 24.689], [9.608, 9.674, 15.338], [4.89, 9.869, 22.734], [10.14, 4.655, 24.698], [3.119, 9.643, 17.586], [3.135, 2.209, 24.747], [6.159, 0.977, 20.765], [2.876, 7.702, 17.135], [4.881, 4.619, 22.741], [4.884, 3.362, 24.322], [2.947, 5.993, 21.166], [6.636, 4.655, 24.691], [4.617, 9.987, 20.455], [7.362, 0.238, 18.905], [1.326, 6.402, 17.188], [1.544, 5.788, 18.976], [8.384, 7.145, 22.929], [10.137, 0.777, 23.214], [6.635, 2.215, 24.743], [1.385, 8.612, 24.318], [6.635, 0.78, 23.215], [3.138, 7.463, 24.749], [10.134, 9.906, 24.688], [8.386, 1.896, 22.927], [3.372, 7.383, 13.582], [4.071, 0.636, 18.812], [1.388, 3.361, 24.319], [1.385, 4.617, 22.738], [10.247, 4.889, 16.728], [9.011, 1.396, 14.18], [0.734, 8.428, 20.369], [6.155, 7.586, 13.736], [3.699, 4.251, 12.287], [8.001, 2.17, 18.604], [5.425, 4.961, 16.832], [1.763, 4.733, 13.785], [1.425, 2.624, 12.747], [7.546, 8.054, 15.886], [7.556, 5.606, 12.635], [8.84, 7.243, 12.086], [6.268, 2.647, 12.15], [4.783, 6.506, 19.326], [1.562, 8.714, 14.295], [4.129, 1.92, 13.089], [5.964, 0.957, 14.453], [6.798, 6.199, 21.065]]}, "structure_after_r2SCAN": {"cell_angstrom": [10.5, 10.5, 30.0], "elements": "O O Si O O O O O O Si Si O Si Si Si O O O Si O O O Si O O O Si Si O O Si O O O Si O Si O O Si O O O O O Si O Si O Si Si O O Si Si Si O O O O O Si O O O O Si Si O O O O Hf Hf O Hf O O Hf O Hf O O Hf Hf O Hf O Hf O O O O O O Hf O O O O O Hf O Hf O O Hf Hf O O Hf O O O O O O O O O Hf O O O O Hf O O Hf Hf Hf O O Hf O Hf Hf O O O O O Hf O O Ra Ra O O O O La O Ra La O O Ra La La O O", "tags": "100001000111110101000100000111101001000111011101100111001001000100101010111212121111222121222211111122111121212122212122121122121111222222221122111111111111111111", "positions_angstrom": [[5.23, 4.354, 10.212], [2.27, 1.735, 8.441], [4.449, 5.534, 6.243], [8.019, 7.15, 5.251], [8.524, 3.012, 6.475], [0.805, 6.459, 11.022], [5.318, 6.712, 5.502], [0.569, 9.319, 8.691], [6.514, 10.289, 7.741], [3.091, 0.824, 9.531], [10.754, 7.593, 12.135], [5.742, 8.728, 9.733], [1.141, 2.561, 11.076], [8.489, 4.656, 15.647], [6.81, 8.898, 8.558], [4.51, 2.28, 16.818], [5.598, 1.404, 5.878], [8.318, 9.044, 9.164], [6.651, 0.181, 6.143], [6.735, 7.722, 7.448], [9.37, 0.597, 7.894], [3.347, 10.258, 16.234], [8.494, 4.187, 7.588], [1.124, 5.967, 8.366], [9.398, 8.479, 6.942], [2.342, 7.92, 7.22], [1.857, 1.486, 6.853], [9.087, 3.201, 10.154], [4.643, 0.744, 10.2], [7.395, 3.583, 16.274], [6.702, 1.72, 11.128], [7.057, 4.287, 8.288], [1.158, 8.894, 12.341], [2.818, 5.676, 6.149], [5.484, 4.293, 8.633], [1.387, 3.975, 10.272], [4.62, 2.615, 6.376], [8.17, 0.663, 5.706], [8.886, 5.684, 7.172], [4.939, 7.733, 12.86], [9.251, 4.044, 14.348], [8.815, 4.384, 11.162], [1.88, 10.378, 6.621], [4.56, 9.149, 11.994], [10.174, 2.065, 10.618], [1.562, 5.575, 9.916], [4.791, 5.529, 7.838], [4.655, 0.746, 16.228], [5.787, 0.053, 17.176], [1.972, 9.331, 7.854], [1.638, 6.504, 6.9], [7.68, 2.259, 10.024], [7.851, 6.033, 15.166], [4.201, 5.261, 11.156], [9.27, 1.555, 6.571], [6.573, 7.714, 5.829], [0.382, 6.831, 13.621], [0.367, 1.914, 6.294], [4.869, 4.063, 5.643], [6.741, 0.12, 11.304], [4.868, 2.918, 7.977], [9.285, 6.987, 6.289], [3.149, 9.836, 8.846], [5.106, 6.465, 11.779], [9.59, 3.572, 8.616], [6.321, 9.27, 5.356], [5.374, 9.849, 10.821], [9.541, 9.507, 8.198], [2.33, 1.404, 10.836], [3.066, 2.214, 6.056], [3.141, 5.893, 10.099], [0.346, 6.641, 5.898], [4.238, 2.913, 21.024], [7.216, 4.971, 20.802], [0.471, 0.103, 18.824], [2.167, 0.852, 23.346], [7.286, 4.693, 18.799], [7.417, 9.944, 22.868], [2.93, 3.813, 16.65], [5.666, 7.539, 24.881], [9.405, 9.99, 17.285], [9.191, 5.706, 21.169], [0.69, 9.906, 16.261], [5.793, 3.666, 17.784], [9.166, 6.1, 23.358], [2.163, 4.726, 24.831], [7.42, 3.435, 24.454], [4.38, 3.641, 19.203], [3.918, 8.687, 24.452], [5.154, 9.145, 19.602], [0.418, 7.216, 23.065], [3.915, 1.971, 23.061], [3.917, 7.218, 23.063], [2.165, 9.976, 24.814], [6.043, 3.455, 21.276], [8.807, 3.076, 18.115], [8.098, 9.925, 18.974], [2.232, 0.877, 21.262], [1.735, 2.793, 17.81], [2.323, 8.755, 19.718], [9.165, 7.538, 24.88], [2.167, 6.099, 23.358], [2.128, 3.382, 20.69], [0.622, 4.754, 20.758], [2.83, 3.172, 14.807], [-0.409, 3.041, 19.689], [5.666, 6.102, 23.355], [1.413, 1.821, 19.476], [9.171, 2.286, 24.874], [-0.716, 7.958, 17.748], [7.417, 8.69, 24.453], [1.599, 5.228, 16.034], [7.422, 4.694, 22.875], [0.421, 1.97, 23.056], [0.412, 9.942, 22.867], [9.26, 1.571, 17.019], [5.669, 9.982, 24.824], [8.223, 9.648, 15.798], [3.922, 9.943, 22.868], [9.172, 4.728, 24.832], [2.047, 9.676, 17.794], [2.167, 2.282, 24.881], [5.172, 1.012, 20.864], [2.053, 7.732, 17.081], [3.912, 4.692, 22.875], [3.916, 3.435, 24.456], [1.963, 6.084, 21.321], [5.667, 4.729, 24.826], [3.617, 10.003, 20.589], [6.355, 0.22, 19.101], [0.456, 6.425, 17.303], [0.851, 5.771, 19.028], [7.415, 7.219, 23.064], [9.169, 0.851, 23.348], [5.667, 2.288, 24.877], [0.417, 8.686, 24.452], [5.667, 0.853, 23.349], [2.169, 7.536, 24.884], [9.166, 9.98, 24.823], [7.418, 1.97, 23.061], [3.774, 7.531, 13.947], [3.125, 0.633, 18.906], [0.42, 3.434, 24.454], [0.417, 4.69, 22.873], [9.496, 4.797, 16.957], [7.917, 1.364, 14.576], [-0.331, 8.428, 20.497], [6.43, 7.86, 13.441], [3.535, 4.35, 12.274], [7.027, 2.14, 18.648], [4.563, 5.022, 16.968], [1.095, 4.599, 13.846], [1.258, 2.625, 12.657], [6.338, 7.915, 16.159], [7.975, 6.125, 12.74], [9.178, 7.712, 11.842], [6.114, 2.502, 12.328], [3.775, 6.528, 19.442], [1.866, 8.68, 14.568], [3.752, 2.129, 13.118], [5.11, 0.928, 14.677], [5.848, 6.224, 21.188]]}, "run_times": ["melt and quench of 2 cells with the learned potential PET-MAD, 64 runs (162 atoms): 2,928 to 5,736 s each on 4 vCPUs (AMD EPYC, Intel Xeon).", "r²SCAN relaxation, 128 runs (162 atoms): 255 to 2,929 s each on 16 vCPUs (AMD EPYC, Intel Xeon).", "HSE06 single point, 4 runs (162 atoms): 498 to 577 s each on 16 vCPUs (AMD EPYC)."]}